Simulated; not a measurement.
{"formula": "PbTe", "space_group": "Fm-3m", "property": "point defect", "of": {"defect": "Sb on Te's site"}, "method": {"name": "HSE06 supercell at one k-point, with the atoms held where r²SCAN+rVV10 left them after a search in PBEsol, and corrected for its size", "program": "VASP 6.6.1, with our DFT code for the band gap and the permittivities, and pydefect 0.10.1 for the correction", "known_error": "Only two deep acceptors' levels were checked, which were 0.06 and 0.13 eV deeper than measured."}, "notes": ["Charges from +1 to −1 were calculated, in a supercell of 54 atoms whose images lie 13.8 Å apart. There, at one mean-value k-point, away from Γ, VASP relaxed seven defect structures with PBEsol, and then, with r²SCAN+rVV10, the best at each charge that the defect held. A relaxation stops, often at its first step in the second functional, once it is predicted to gain under 4 meV more in the first or 8 meV in the second, and that gain is counted. One that runs out of steps may have up to 50 meV left. The size correction (after Kumagai and Oba) uses a static permittivity of over 200.", "Only the nearest neighbours are listed, so longer bonds may be left out.", "A shallow level's depth isn't the hybrid's own, since the model takes its mass and permittivity from the study in r²SCAN.", "The remaining notes are on the crystal's structure and ground state.", "The ground state's two gaps alone don't show whether spin–orbit coupling has inverted the bands.", "Without spin–orbit coupling, the gap in r²SCAN+rVV10 of a compound of Pb, Bi or Po can be far wider than the real one, as it is in PbTe and Bi₂Te₃.", "With spin–orbit coupling a gap in r²SCAN+rVV10 is usually too narrow, unless the bands are inverted, so it needn't be nearer the real one than the gap without."], "caution": "Some of these results are doubtful; see the notes after them.", "values": {"host_band_gap_eV": 1.15, "stable_charges": [0, -1], "transition_levels": [{"charges": "0/-1", "above_valence_band_eV": 0.0, "below_conduction_band_eV": 1.15, "kind": "shallow acceptor"}]}, "structure": {"cell": {"a": 6.49}, "sites": [["Pb", "4a", 0, 0, 0], ["Te", "4b", 0.5, 0.5, 0.5]], "relaxed_in": "r²SCAN+rVV10", "starting_structure": "a calculated one from the Materials Project"}, "ground_state": {"method": "r²SCAN+rVV10", "program": "our DFT code", "energy_above_hull_meV_per_atom": 0, "magnetic_order": "none"}, "repeats": [{"of": "the study of a defect in HSE06", "report": ["Our DFT code repeated one HSE06 run for each charge that counts, on the structure that was picked from VASP's runs, with its own PAW files. Counting from the valence-band top, it has (0/−1) shallow, under 0.01 eV from the valence-band top by a hydrogen-like model (shallow, under 0.01 eV from the valence-band top by a hydrogen-like model). VASP's values are in brackets. Any hydrogen-like estimate comes from our DFT code's own mass. The gap, the step from the supercell's k-point to the true valence-band top and the permittivity weren't repeated. Our DFT code's orbitals weren't examined, so VASP's runs decide which states count. A shallow level is a hydrogen-like estimate, and the search for a deeper state wasn't repeated.", "VASP finds no donor level, and the states that our DFT code repeated give none.", "The repeat doesn't remove any doubt that the notes give."], "run_times": {"this_calculation": ["Our DFT code, HSE06 single point, 3 runs (54 atoms, 1 k-point): from 99 s to 2.1 min (both of those: charged cell) on 16 vCPUs (AMD EPYC), summing to 5.5 min.", "pydefect, finite-size charge corrections, 2 runs: 2 s each on 4 vCPUs (AMD EPYC).", "Our DFT code, r²SCAN+rVV10 single point with band energies (2 atoms, 7×7×7 k-mesh, bands at 26 k-points): 4 s on 4 vCPUs (AMD EPYC).", "Together these used 88 vCPU-minutes."]}}], "notes_on_the_results": {"notes": ["VASP then ran HSE06 on three of the defect's structures and on the perfect cell, with the atoms held. Those are the states that were stable in r²SCAN or might become so, and the hybrid hasn't tested any other charge. The valence-band top is the perfect cell's highest level, moved by r²SCAN's step from its k-point to the true top, and the gap of 1.1 eV is HSE06's by our DFT code. These values leave out spin–orbit coupling, which narrows the ground state's gap by 0.93 eV.", "As the Fermi level rises through the gap, the defect's charge goes from 0 to −1. (0/−1) is shallow: no deeper state of its hole was found, and a hydrogen-like model with a calculated band mass of 0.15 free-electron masses binds it by under 0.01 eV. No positive state was found to be stable in the gap (though the crossing (+1/−1) lies only 0.11 eV inside the valence band).", "Counting from the valence-band top, the study from r²SCAN+rVV10's energies, in the same gap, has (0/−1) shallow, under 0.01 eV from the valence-band top by a hydrogen-like model.", "At a charge of −1, it has 6 Pb at 3.14 Å, where Te had 6 Pb at 3.25 Å.", "In HSE06 some of the charge is in a band at a charge of 0, so that state is left out.", "These further numbers aren't settled. A state at a charge of 0 isn't counted, since some of the charge is in a band. If it is counted, then by HSE06's own states, at +1, 0 and −1, (0/−1) lies 0.09 eV above the valence-band top. The energy of so spread a hole depends on the cell. At its one k-point, the perfect crystal's highest filled level lies 0.29 eV below the valence-band top, and the hole gains up to 0.07 eV by exchange with itself.", "The remaining notes are on the crystal's structure and ground state.", "The crystal's relaxation began in space group Pnma with 8 atoms in the primitive cell, and ended within 0.03 Å of the higher symmetry of space group Fm-3m."]}, "run_times": {"this_property": ["Our DFT code, r²SCAN single point, 2 runs (2 atoms): 5 s (5×5×5 k-mesh) and 5 s (8×8×8 k-mesh) on 4 vCPUs (AMD EPYC).", "Our DFT code, r²SCAN single point with band energies, 3 runs (2 atoms): from 5 s (7×7×7 k-mesh, bands at 4 k-points) to 6 s (5×5×5 k-mesh, bands at 13 k-points) on 4 vCPUs (AMD EPYC), summing to 17 s.", "Our DFT code, HSE06 single point with band energies (2 atoms, 6×6×6 k-mesh, bands at 1 k-point): 8 s on 16 vCPUs (AMD EPYC).", "Our DFT code, r²SCAN DFPT Γ-point phonons, permittivity and Born charges with their ground state (2 atoms, 7×7×7 k-mesh, 11×11×11 k-mesh for the density and further k-points of its own for the field's response): 56 s on 4 vCPUs (AMD EPYC).", "Our DFT code, r²SCAN DFPT Γ-point phonons with their ground state (2 atoms, 11×11×11 k-mesh): 16 s on 4 vCPUs (AMD EPYC).", "pydefect, finite-size charge corrections, 8 runs: 1 to 2 s each on 4 vCPUs (AMD EPYC), summing to 15 s.", "Its runs, timed or not, include those on the perfect crystal, and the semilocal search for the defect's structures."]}}